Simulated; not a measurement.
{"formula": "In", "space_group": "Fddd", "property": "plasma frequency and Fermi velocity", "method": {"name": "r²SCAN", "program": "The DFT code and BoltzTraP2 26.3.1", "known_error": "In our tests on 28 metals, its plasma frequencies missed the measured ones by 13% in the median and were mostly too high, most of all in the magnets Fe and FeSn, at 1.7 and 2.6 times the measured."}, "notes": ["BoltzTraP2 interpolated the bands from 615 irreducible k-points. The sums over the Fermi surface are at 300 K, without spin–orbit coupling. The plasma frequency is Drude's, unscreened. All electrons are taken to have one mean free path λ, which isn't calculated. Correlations that make electrons heavier are left out."], "structure": {"origin_choice": 2, "cell": {"a": 3.219, "b": 5.804, "c": 11.287}, "sites": [["In", "8a", 0.125, 0.125, 0.125]], "relaxed_in": "r²SCAN", "starting_structure": "a calculated one from the Alexandria database"}, "values": {"plasma_frequency_eV": 10.22, "rms_fermi_velocity_1e5_m_per_s": 16.1, "resistivity_times_mean_free_path_1e-16_ohm_m2": 7.82, "lowest_plasma_frequency_eV": 9.74, "highest_plasma_frequency_eV": 10.67, "resistivity_times_mean_free_path_along_best_axis_1e-16_ohm_m2": 7.27, "resistivity_times_mean_free_path_along_worst_axis_1e-16_ohm_m2": 8.35}, "measured": ["Measured on In (I4/mmm): plasma energy 10.9 eV (unrestricted Drude plus two-Lorentz fit)."], "ground_state": {"method": "r²SCAN", "program": "dft", "energy_above_hull_meV_per_atom": 0, "magnetic_order": "none"}, "notes_on_the_results": {"notes": ["The plasma frequency is 10.67 eV along b, 10.22 along c and 9.74 along a, with a root mean square of 10.22. On their own k-mesh, these sums have 0.41 states per eV and atom at the Fermi level.", "The resistivity times λ is 7.27 × 10⁻¹⁶ Ω m² along b, 7.92 along c and 8.35 along a, with a harmonic mean of 7.82."]}, "run_times": {"this_property": ["r²SCAN single point with band energies, 3 runs (2 atoms, 1,029 k-points): from 9 s (bands at 237 k-points) to 11 s (bands at 320 k-points) on 4 vCPUs (AMD EPYC), summing to 31 s.", "BoltzTraP2, band interpolation and Boltzmann transport, 2 runs (2 atoms): 11 s (3 bands, 237 irreducible k-points) and 16 s (4 bands, 615 irreducible k-points) on 4 vCPUs (AMD EPYC).", "Together these used 3.9 vCPU-minutes."]}}